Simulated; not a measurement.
{"formula": "Ca6N3I2Cl", "space_group": "P-3m1", "property": "spin–orbit splittings at the band edges", "method": {"name": "r²SCAN with spin–orbit coupling", "program": "dft", "known_error": "In our tests on 11 semiconductors with no atom heavier than tellurium, r²SCAN's split-off energies were typically 5% under the measured ones (in Carrier and Wei, arXiv:cond-mat/0403409), while its gaps are usually too narrow, and its spin splittings have had only one test against measurement (Sakano et al., arXiv:1205.3005)."}, "notes": ["The bands, and so the gap, were made self-consistent with spin–orbit coupling, with no atom moved.", "The crystal has an inversion, which with time reversal keeps every level twofold, so no band's spins are split.", "The remaining notes are on the crystal's structure and ground state.", "The gap in r²SCAN is typically 20 to 30% too narrow, by our tests.", "With spin–orbit coupling a gap in r²SCAN is usually too narrow, so it needn't be nearer the real one than the gap without."], "structure": {"cell": {"a": 3.757, "c": 21.087}, "sites": [["Ca", "2c", 0, 0, 0.2895], ["Ca", "2d", "1/3", "2/3", 0.0569], ["Ca", "2d", "1/3", "2/3", 0.5965], ["N", "1a", 0, 0, 0], ["N", "2d", "1/3", "2/3", 0.3466], ["I", "2d", "1/3", "2/3", 0.8268], ["Cl", "1b", 0, 0, 0.5]], "relaxed_in": "r²SCAN", "starting_structure": "a calculated one, made by putting other elements into a structure from the Materials Project or the Crystallography Open Database and relaxing it with the learned potential PET-OMat"}, "values": {"r²SCAN_gap_without_the_coupling_eV": 2.7, "r²SCAN_gap_with_the_coupling_eV": 2.53, "valence_top_at": "Γ", "conduction_bottom_at": "M", "valence_spin_splitting_meV": 0, "valence_spin_splitting_coefficient_α_eV_Å": 0, "conduction_spin_splitting_meV": 0, "conduction_spin_splitting_coefficient_α_eV_Å": 0}, "ground_state": {"method": "r²SCAN", "program": "dft", "energy_above_hull_meV_per_atom": 9, "magnetic_order": "none"}, "notes_on_the_results": {"notes": ["Without the coupling, neither edge is a threefold level that lies clear of the other bands, so no split-off energy is given."]}, "run_times": {"this_property": ["r²SCAN+SOC single point with band energies (12 atoms, 36 k-points, with a search for the band edges over many further k-points): 22 s on 16 vCPUs (AMD EPYC)."]}}